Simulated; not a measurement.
{"formula": "Ir2AuIn4", "space_group": "R-3m", "property": "relaxed structure and formation energy", "method": {"name": "r²SCAN", "program": "dft", "known_error": "On alloys and other crystals with few anions or none in our tests, it missed measured formation enthalpies by 0.05 eV per atom and volumes by 1.5% on average. Its competing phases and elements may have used any of our builds. Put on one zero, their energies agreed within 0.13 meV per atom in nine of ten, but about one magnetic run in fifty ended in another state."}, "notes": ["A learned potential took the relaxation's first steps, and DFT finished it. No distortion of lower symmetry was looked for, except any that an order of spins or orbitals brings, so the crystal may be unstable against one.", "The values with spin–orbit coupling rest on a further run, with no atom moved. All the others leave it out.", "The hull is built from a list of measured and predicted phases of these elements, in the same method. Most of those were relaxed by a learned potential and then loosely by DFT, which in a few left the potential's cell as it was.", "In our tests the cohesive energies of 22 transition metals missed by 0.4 eV per atom on average, and a compound carries its elements' errors in proportion.", "The states at the Fermi level are averaged over about 0.1 eV.", "A label such as In1 counts that element's sites, in the structure's order.", "The formation energy is relative to fcc Ir, fcc Au and tetragonal In.", "Our list of phases has no other structure of this formula, so none was compared."], "values": {"formation_energy_eV_per_atom": -0.208, "energy_above_hull_meV_per_atom": 61, "cohesive_energy_eV_per_atom": 4.1, "band_gap_eV": 0.0, "states_at_fermi_level_per_eV_per_atom": 0.44, "unenhanced_sommerfeld_coefficient_mJ_per_K2_per_mol_of_atoms": 1.04, "density_g_per_cm3": 11.51, "volume_Å3_per_atom": 21.45, "magnetic_order": "none", "formation_energy_with_spin_orbit_eV_per_atom": -0.201, "band_gap_with_spin_orbit_eV": 0.0, "states_at_fermi_level_with_spin_orbit_per_eV_per_atom": 0.45, "dimensions_of_bonding": 3, "is_polar": false, "nearest_neighbours_Å": {"Ir–In": 2.72, "Ir–Au": 2.75}, "neighbours": {"Ir": "7 In (6 at 2.72 and 1 at 2.82 Å) and 1 Au at 2.75 Å", "Au": "2 Ir at 2.75 Å and 6 In at 2.95 Å", "In1": "4 Ir (3 at 2.72 and 1 at 2.82 Å) and 6 In (3 at 2.99 and 3 at 3.36 Å)", "In2": "3 Ir at 2.72 Å, 3 Au at 2.95 Å and 3 In at 3.36 Å"}, "lowest_mixture_of_other_formulas": [{"formula": "IrAuIn4", "space_group": "P4/mmm", "share_of_atoms": 0.857, "formation_energy_eV_per_atom": -0.314, "structure_is_from": "Alexandria"}, {"formula": "Ir", "share_of_atoms": 0.143}], "energy_above_that_mixture_meV_per_atom": 61}, "structure": {"cell": {"a": 4.283, "c": 28.35}, "sites": [["Ir", "6c", 0, 0, 0.0969], ["Au", "3a", 0, 0, 0], ["In", "6c", 0, 0, 0.1963], ["In", "6c", 0, 0, 0.39]], "relaxed_in": "r²SCAN", "before_relaxation": {"source": "a calculated one from the Alexandria database", "space_group": "R-3m", "cell": {"a": 4.323, "c": 28.615}, "sites": [["Ir", "6c", 0, 0, 0.0973], ["Au", "3a", 0, 0, 0], ["In", "6c", 0, 0, 0.1965], ["In", "6c", 0, 0, 0.3897]]}}, "notes_on_the_results": {"notes": ["No lower state came from starting with parallel or opposed spins."]}, "run_times": {"relaxation_and_ground_state": ["The learned potential PET-MAD, first guess at the structure, which DFT may not use (7 atoms): 12 s on 4 vCPUs (AMD EPYC).", "r²SCAN single point, 9 runs: from 8 s (7 atoms, 81 k-points, spin-polarised) to 25 s (14 atoms, 128 k-points, spin-polarised, light settings) on 4 vCPUs (AMD EPYC), summing to 2.2 min.", "r²SCAN single point, 2 runs (14 atoms, 128 k-points, spin-polarised, light settings): 13 to 16 s each on 16 vCPUs (AMD EPYC).", "r²SCAN relaxation (7 atoms, 338 k-points, 4 steps): 7 s on 16 vCPUs (AMD EPYC).", "r²SCAN single point with band energies (7 atoms, 392 k-points, bands at 156 k-points): 22 s on 4 vCPUs (AMD EPYC).", "r²SCAN single point with density of states (7 atoms, 121 k-points, 968-point k-mesh for the density of states): 13 s on 4 vCPUs (AMD EPYC).", "r²SCAN+SOC single point with density of states (7 atoms, 121 k-points, 968-point k-mesh for the density of states): 16 s on 16 vCPUs (AMD EPYC).", "Together these used 26 vCPU-minutes."]}}